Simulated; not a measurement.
{"material": "amorphous SiO₂/largely crystalline HfO₂ with an oxide layer of 75% Ba and 25% Ge", "family": "dipole layers between amorphous silica and largely crystalline hafnia", "design": {"dopant": "Ba", "codopant": "Ge", "share": 25}, "added_cations_1e14_per_cm2": {"Ba": 5.44, "Ge": 1.81}, "method": "Learned potentials made this structure. NEP89 quenched the two films, and PET-MAD relaxed them, and then, with every mass set to 25 u, melted the middle of the stack at 5000 K, held it at 3200 K for 4.5 ps, cooled it to 1400 K in 9 ps and then to 100 K, and relaxed it. r²SCAN at 500 eV (PAW, Γ point, dipole correction) then relaxed it for up to 12 steps, towards 0.12 eV/Å. Atoms tagged 0 stayed where the potentials put them, and those tagged 2 moved as one body. The undoped stacks' and crystalline oxides' values were calculated beforehand in the DFT code, with the same PAW files. A threshold shift is the vacuum step of a blank, which is the same stack with a layer of HfO₂, less this stack's.", "check_against_measurements": "This method missed its check: for six elements, differences between mean shifts were 0.32 V off, where 0.25 was allowed and predicting no change gives 0.44. That supports a large change's direction, and not its size. The other quantities are unchecked. No measured shift was compared for Ba. No measured shift was compared for Ge.", "limits": "There is no silicon channel, gate metal or fixed charge, and the layer was put at the interface by hand. The potentials have no explicit long-range electrostatics. PET-MAD's energies favour large dipoles more than r²SCAN's do, so it probably exaggerates differences between layers. The slab's free faces can set its gap. The melt's height is fixed by an assumed volume for each oxide, which the added thickness mostly repeats.", "note": "This is one small glass. Its step scatters from glass to glass by 0.6 to 1.2 V, depending on the layer, so only the mean of many is a prediction. A state's shares are as the DFT code divides it among the atoms, and another division would give other shares.", "zero_of_the_shifts": "The blank only adds HfO₂ to HfO₂, which should shift nothing, yet its vacuum step lies 0.26 ± 0.05 V from that of the stack with no layer, for an unknown cause. So the zero of these shifts is unsure by about that much, and those from the blank were mostly more negative than the measured ones.", "threshold_shift_of_all_cells_V": {"mean": -1.152, "standard_error": 0.093, "cells": 126, "mean_from_the_stack_with_no_layer": -0.889}, "r2SCAN": {"vacuum_step_hafnia_less_silica_eV": -0.337, "slab_gap_eV": 3.748, "highest_filled_state_shares": {"Si": 0.01, "O": 0.96, "Hf": 0.01, "Ba": 0.02, "Ge": 0.01}, "lowest_empty_state_shares": {"Si": 0.17, "O": 0.65, "Hf": 0.03, "Ba": 0.14, "Ge": 0.02}, "threshold_shift_V": -1.171, "largest_force_left_eV_per_angstrom": 0.095, "dopants": {"Ba": {"effective_coordination_number": 5.52, "oxygen_bond_angstrom": 2.712, "share_of_its_oxygens_on_Si": 0.43, "share_of_its_oxygens_on_Hf": 0.48}, "Ge": {"effective_coordination_number": 4.15, "oxygen_bond_angstrom": 1.787, "share_of_its_oxygens_on_Si": 0.33, "share_of_its_oxygens_on_Hf": 0.33}}, "Si_O_Si_bridges": 44, "oxygens_on_one_Si": 8, "O_O_bonds": 0}, "structure_from_the_learned_potentials": {"cell_angstrom": [10.5, 10.5, 30.0], "elements": "Si O O O O O O Si O Si O O Si O Si Si O O O O O O O Si O Si Si Si O Si O O Si O Si O O O Si Si O O O O O O Si Si O O O O O O Si Si O O O O O Si Si O O O O Si O Si O Si O Hf Hf O Hf Hf Hf O O Hf Hf O O Hf Hf O Hf O O O O O O O Hf O Hf Hf O O O Hf O O O O O O Hf O O Hf O O O Hf O O O Hf O O O Hf O Hf O O O O O O O Hf Hf O Hf Hf O O O O Ba O O Ge O O O Ba O Ba O Ba Ba O O Ge Ba O", "tags": "000101010101000101100110101010011100000101101001111000110010110010111110122221212221221211212122211112212211221111111222222112211121212112212111111111111111111111", "positions_angstrom": [[4.192, 7.309, 6.485], [10.113, 2.678, 7.161], [5.676, 0.878, 5.363], [5.485, 5.572, 14.712], [7.445, 2.252, 6.868], [4.176, 5.065, 12.448], [2.158, 2.069, 6.639], [6.377, 8.346, 11.868], [2.629, 6.923, 6.257], [1.068, 1.978, 12.738], [1.363, 6.406, 8.585], [2.494, 6.154, 10.81], [7.486, 5.762, 8.819], [6.693, 7.176, 8.706], [5.198, 10.013, 6.182], [8.658, 0.257, 10.02], [8.448, 8.192, 6.618], [7.742, 5.149, 10.292], [6.628, 4.319, 12.539], [10.499, 6.681, 6.218], [5.989, 3.708, 5.495], [3.532, 3.48, 10.499], [0.044, 7.532, 10.598], [3.377, 1.341, 7.435], [0.903, 7.922, 17.668], [1.363, 6.176, 6.958], [8.541, 1.614, 12.576], [5.959, 2.256, 6.245], [5.978, 0.462, 15.818], [1.162, 3.162, 7.321], [6.44, 9.789, 7.203], [0.791, 3.593, 13.005], [1.002, 6.306, 10.153], [7.972, 8.32, 11.432], [8.837, 1.728, 7.465], [5.156, 6.067, 6.125], [8.263, 9.516, 9.021], [6.666, 4.734, 7.865], [5.213, 7.354, 9.323], [0.174, 4.995, 12.458], [4.788, 8.552, 5.579], [7.25, 2.839, 16.348], [4.84, 5.852, 9.939], [4.737, 2.256, 7.345], [7.808, 0.686, 11.387], [1.644, 3.34, 8.876], [6.424, 5.077, 6.271], [6.546, 1.923, 15.194], [9.932, 10.037, 10.738], [6.085, 6.874, 12.517], [9.078, 5.294, 12.68], [8.926, 6.031, 8.136], [8.643, 1.626, 9.073], [3.774, 10.405, 6.851], [5.635, 5.446, 13.146], [8.014, 4.491, 11.743], [4.245, 7.67, 8.082], [7.83, 5.786, 5.77], [5.387, 8.432, 10.506], [1.404, 4.589, 6.634], [2.257, 1.492, 13.673], [9.612, 8.578, 11.455], [8.938, 6.659, 6.625], [8.978, 0.225, 6.853], [8.615, 3.0, 11.725], [2.813, 1.052, 8.932], [0.307, 4.982, 10.814], [2.4, 2.39, 9.907], [1.592, 1.807, 11.161], [3.732, 5.114, 10.874], [5.778, 9.441, 12.843], [8.029, 9.513, 7.411], [3.832, 7.835, 17.289], [9.535, 1.568, 24.211], [4.287, 9.401, 23.11], [0.788, 7.962, 24.634], [6.036, 1.566, 24.211], [0.671, 3.163, 18.499], [9.535, 6.817, 24.21], [4.55, 1.624, 20.365], [2.537, 8.284, 22.817], [7.785, 9.404, 23.113], [2.537, 6.814, 24.207], [4.22, 4.481, 20.913], [0.783, 5.521, 24.576], [0.786, 4.15, 23.108], [9.539, 5.404, 20.244], [7.781, 5.524, 24.583], [2.719, 0.63, 20.535], [0.816, 10.091, 20.976], [7.787, 2.716, 24.637], [5.645, 9.965, 18.619], [6.036, 3.036, 22.821], [4.278, 9.618, 20.963], [7.787, 7.965, 24.637], [4.286, 7.962, 24.636], [7.785, 4.154, 23.111], [2.555, 9.878, 18.999], [7.878, 2.582, 18.352], [9.311, 0.291, 20.417], [9.884, 1.772, 19.197], [2.536, 3.034, 22.816], [4.284, 2.713, 24.635], [4.274, 8.397, 19.142], [7.781, 0.274, 24.585], [9.524, 0.315, 22.626], [7.498, 1.558, 20.105], [1.578, 8.644, 14.803], [0.789, 2.712, 24.635], [2.532, 0.31, 22.625], [2.358, 5.388, 20.435], [7.706, 9.633, 21.022], [6.228, 3.843, 18.929], [4.258, 3.164, 18.968], [8.01, 0.641, 17.619], [2.389, 5.972, 15.685], [3.324, 4.908, 18.537], [0.787, 9.4, 23.109], [9.535, 8.288, 22.822], [6.031, 0.313, 22.625], [0.783, 0.271, 24.578], [4.286, 4.151, 23.108], [2.533, 5.56, 22.624], [7.937, 4.314, 21.072], [4.163, 2.32, 17.282], [6.036, 6.814, 24.21], [6.03, 5.563, 22.624], [6.074, 0.262, 20.552], [0.759, 4.225, 20.994], [0.271, 6.951, 20.642], [4.287, 0.271, 24.581], [9.198, 4.073, 18.42], [6.037, 8.287, 22.822], [2.253, 2.344, 19.561], [9.524, 5.564, 22.624], [6.328, 5.375, 20.368], [0.858, 8.489, 19.558], [9.536, 3.038, 22.822], [2.536, 1.565, 24.208], [2.261, 6.468, 17.486], [4.286, 5.52, 24.58], [5.273, 2.462, 14.396], [5.413, 7.05, 19.868], [9.662, 9.408, 19.087], [4.024, 7.796, 14.658], [10.052, 8.592, 12.986], [7.928, 6.268, 19.47], [6.714, 10.067, 17.169], [7.247, 8.532, 16.659], [7.661, 1.572, 13.933], [1.167, 2.476, 16.807], [9.78, 9.484, 16.402], [0.986, 6.183, 13.184], [4.822, 1.183, 12.341], [10.095, 1.267, 12.926], [2.779, 0.465, 16.441], [7.716, 6.0, 16.53], [9.664, 7.085, 15.319], [2.657, 7.27, 19.738], [0.385, 7.538, 14.186], [3.117, 3.714, 15.101], [0.92, 5.25, 18.736]]}, "structure_after_r2SCAN": {"cell_angstrom": [10.5, 10.5, 30.0], "elements": "Si O O O O O O Si O Si O O Si O Si Si O O O O O O O Si O Si Si Si O Si O O Si O Si O O O Si Si O O O O O O Si Si O O O O O O Si Si O O O O O Si Si O O O O Si O Si O Si O Hf Hf O Hf Hf Hf O O Hf Hf O O Hf Hf O Hf O O O O O O O Hf O Hf Hf O O O Hf O O O O O O Hf O O Hf O O O Hf O O O Hf O O O Hf O Hf O O O O O O O Hf Hf O Hf Hf O O O O Ba O O Ge O O O Ba O Ba O Ba Ba O O Ge Ba O", "tags": "000101010101000101100110101010011100000101101001111000110010110010111110122221212221221211212122211112212211221111111222222112211121212112212111111111111111111111", "positions_angstrom": [[4.192, 7.309, 6.485], [10.113, 2.678, 7.161], [5.676, 0.878, 5.363], [5.43, 5.689, 14.664], [7.445, 2.252, 6.868], [4.189, 5.095, 12.395], [2.158, 2.069, 6.639], [6.465, 8.363, 11.816], [2.629, 6.923, 6.257], [1.004, 2.006, 12.689], [1.363, 6.406, 8.585], [2.502, 6.119, 10.753], [7.486, 5.762, 8.819], [6.693, 7.176, 8.706], [5.198, 10.013, 6.182], [8.681, 0.247, 10.013], [8.448, 8.192, 6.618], [7.723, 5.173, 10.291], [6.65, 4.379, 12.568], [10.499, 6.681, 6.218], [5.989, 3.708, 5.495], [3.535, 3.46, 10.486], [0.102, 7.588, 10.569], [3.377, 1.341, 7.435], [0.883, 8.409, 17.26], [1.363, 6.176, 6.958], [8.478, 1.647, 12.503], [5.959, 2.256, 6.245], [5.718, 0.649, 15.547], [1.162, 3.162, 7.321], [6.44, 9.789, 7.203], [0.754, 3.618, 12.919], [1.003, 6.323, 10.146], [8.06, 8.326, 11.431], [8.837, 1.728, 7.465], [5.156, 6.067, 6.125], [8.263, 9.516, 9.021], [6.666, 4.734, 7.865], [5.213, 7.354, 9.323], [0.163, 5.03, 12.374], [4.788, 8.552, 5.579], [7.034, 3.073, 16.029], [4.849, 5.845, 9.904], [4.737, 2.256, 7.345], [7.797, 0.675, 11.34], [1.644, 3.34, 8.876], [6.424, 5.077, 6.271], [6.347, 2.091, 14.932], [9.969, 10.064, 10.732], [6.124, 6.905, 12.467], [9.082, 5.306, 12.661], [8.926, 6.031, 8.136], [8.643, 1.626, 9.073], [3.774, 10.405, 6.851], [5.621, 5.495, 13.109], [8.007, 4.517, 11.736], [4.245, 7.67, 8.082], [7.83, 5.786, 5.77], [5.42, 8.45, 10.487], [1.404, 4.589, 6.634], [2.199, 1.539, 13.618], [9.709, 8.605, 11.502], [8.938, 6.659, 6.625], [8.978, 0.225, 6.853], [8.575, 3.018, 11.644], [2.813, 1.052, 8.932], [0.254, 4.998, 10.73], [2.389, 2.387, 9.9], [1.545, 1.802, 11.123], [3.74, 5.102, 10.835], [5.902, 9.478, 12.794], [8.029, 9.513, 7.411], [3.727, 8.018, 17.06], [9.366, 1.902, 23.838], [4.118, 9.736, 22.737], [0.619, 8.297, 24.262], [5.867, 1.901, 23.839], [0.49, 3.494, 18.117], [9.366, 7.152, 23.837], [4.391, 1.911, 19.937], [2.368, 8.619, 22.445], [7.616, 9.739, 22.741], [2.367, 7.149, 23.834], [4.059, 4.755, 20.525], [0.614, 5.856, 24.204], [0.617, 4.485, 22.736], [9.348, 5.75, 19.876], [7.612, 5.858, 24.211], [2.557, 0.97, 20.177], [0.637, 10.424, 20.593], [7.618, 3.051, 24.264], [5.52, 10.146, 18.302], [5.867, 3.371, 22.449], [4.11, 9.944, 20.624], [7.618, 8.3, 24.265], [4.116, 8.297, 24.263], [7.615, 4.488, 22.739], [2.43, 10.19, 18.682], [7.722, 2.849, 17.98], [9.136, 0.606, 20.025], [9.699, 2.103, 18.806], [2.367, 3.369, 22.444], [4.115, 3.048, 24.263], [4.086, 8.656, 18.898], [7.612, 0.609, 24.213], [9.355, 0.65, 22.254], [7.321, 1.844, 19.713], [1.87, 8.864, 14.476], [0.619, 3.047, 24.262], [2.362, 0.645, 22.252], [2.232, 5.654, 20.054], [7.553, 9.945, 20.644], [6.058, 4.104, 18.549], [4.086, 3.442, 18.559], [7.855, 0.872, 17.225], [2.124, 6.362, 15.276], [3.144, 5.195, 18.116], [0.617, 9.735, 22.736], [9.366, 8.623, 22.449], [5.862, 0.648, 22.253], [0.614, 0.606, 24.206], [4.117, 4.486, 22.736], [2.364, 5.894, 22.252], [7.766, 4.638, 20.701], [4.001, 2.551, 16.908], [5.867, 7.149, 23.838], [5.861, 5.898, 22.251], [5.911, 0.554, 20.191], [0.582, 4.587, 20.611], [-0.084, 7.378, 20.192], [4.117, 0.606, 24.209], [9.016, 4.379, 18.009], [5.868, 8.622, 22.45], [2.072, 2.684, 19.201], [9.354, 5.898, 22.252], [6.146, 5.635, 19.991], [0.668, 8.867, 19.169], [9.366, 3.373, 22.449], [2.367, 1.9, 23.836], [2.051, 6.808, 17.135], [4.116, 5.855, 24.208], [5.136, 2.62, 14.041], [5.191, 7.332, 19.683], [9.498, 9.775, 18.65], [4.418, 8.117, 14.621], [10.175, 8.584, 13.016], [7.705, 6.531, 19.035], [6.569, 10.265, 16.851], [7.042, 8.746, 16.209], [7.562, 1.618, 13.827], [1.002, 2.828, 16.437], [9.574, 9.672, 15.779], [1.041, 6.212, 12.968], [4.654, 1.066, 12.227], [10.029, 1.305, 12.91], [2.548, 0.588, 16.142], [7.786, 6.154, 16.268], [9.927, 7.162, 15.257], [2.42, 7.554, 19.428], [0.786, 7.504, 14.199], [3.019, 3.97, 14.885], [0.74, 5.6, 18.348]]}, "run_times": ["melt and quench of 2 cells with the learned potential PET-MAD, 64 runs (162 atoms): 2,371 to 5,927 s each on 4 vCPUs (AMD EPYC, Intel Xeon).", "r²SCAN relaxation, 126 runs (162 atoms): 121 to 983 s each on 16 vCPUs (AMD EPYC, Intel Xeon).", "HSE06 single point, 4 runs (162 atoms): 377 to 1,024 s each on 16 vCPUs (AMD EPYC, Intel Xeon).", "r²SCAN relaxation (162 atoms): 635 s on 16 vCPUs (AMD EPYC)."]}